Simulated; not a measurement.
{"subject": "InAlP₂ with C on 1.56% of the P sites (3.4×10²⁰ cm⁻³)", "series": ["Dopants on 1.56% of the P sites of InAlP₂ (3.4×10²⁰ cm⁻³)", "C on P in InAlP₂"], "host": {"name": "InAlP₂", "space_group": "P-4m2", "conventional_vectors_ang": {"a": [0.0, -4.016, 0.0], "b": [4.016, 0.0, 0.0], "c": [0.0, 0.0, 5.694]}, "about": "Its lattice was relaxed beforehand in our DFT code, with r²SCAN. It's an ordered model of an alloy whose real crystals are usually disordered.", "conduction_edge_at": "M", "valence_edge_at": "Γ"}, "cell": {"about": "One neutral dopant in a periodic cell with the undoped lattice, so the dopants form an ordered array, all of them substitutional, with no pairs, clusters or compensating defects. It doesn't show whether so much can be dissolved, or how much of it would be active in a real sample. In particular, one neutral dopant can't form a negative DX centre by taking another's electron.", "formula": "In32Al32P63C", "nearest_dopants_apart_ang": 16.1, "vectors_ang": [[16.066, 0.0, 0.0], [0.0, 16.066, 0.0], [8.033, 8.033, 11.388]]}, "structure": {"method": "r²SCAN in VASP 6.6.1 (our patched build), on a k-mesh of 3×3×3, through Γ, with our own optimiser. PBEsol first relaxed 6 starts with no symmetry in a cell of 64 atoms: the dopant on its site, with its neighbours moved out or in, with a bond broken in either of two ways, and shaken. r²SCAN then relaxed the lowest few there, each with the symmetry that it nearly had, and the best once more with no symmetry and a bond stretched. The lowest, and up to three others that might be lower at this concentration, were then relaxed in this cell. A form with less symmetry is taken only if it's lower by about 0.03 eV. In r²SCAN, a dopant whose valence differs from the replaced atom's began with a moment, and unless one is given lost it, or was lower without it. A hybrid's own relaxation, which wasn't run, might trap a carrier that this leaves free.", "site": "P site, beside 2 Al and 2 In", "point_group": "mm2", "keeps_the_site's_symmetry": true, "dopant's_move_ang": 0.05, "bonds_ang": ["Al 2.006", "Al 2.006", "In 2.237", "In 2.237"], "the_replaced_atom's_bonds_ang": ["Al 2.389", "Al 2.389", "In 2.538", "In 2.538"], "atoms_near_the_dopant_ang": ["C 0.000 0.000 0.000", "Al 1.700 0.000 1.065", "Al -1.700 0.000 1.065", "In 0.000 -1.756 -1.387", "In 0.000 1.756 -1.387", "P 1.977 -1.972 2.488", "P 1.977 1.972 2.488", "P -1.977 -1.972 2.488", "P -1.977 1.972 2.488", "P 3.920 0.000 -0.026", "P -3.920 0.000 -0.026", "P 0.000 3.973 -0.063", "P 0.000 -3.973 -0.063", "P -1.946 -1.992 -3.103", "P -1.946 1.992 -3.103", "P 1.946 -1.992 -3.103", "P 1.946 1.992 -3.103"]}, "lattice_strain": {"method": "r²SCAN in VASP 6.6.1 (our patched build): the doped cell's stress, less the undoped cell's and corrected for the plane waves' cutoff and the forces left on its atoms, over the host's stiffness. This is the strain that would free the cell, to first order, averaged over the dopant's orientations. It includes the free carriers' own effect. The bands below are at the undoped lattice, and the gap's further change is the undoped host's under this strain, in r²SCAN.", "known_error": "Against measured lattices, for 17 dopants in Si, Ge, diamond, GaAs, GaSb and two oxides, the median error in the strain over the dopants' density was 0.25 Å³, or 9%, with every sign right, which passed our check. In those oxides, Nb's in SrTiO₃ was 1% too large, and Sn's in In₂O₃ 37% too small. It has no layered host.", "mean_linear_strain_percent": -0.243, "by_axis_percent": {"across c": -0.312, "along c": -0.104}, "linear_strain_over_the_dopants'_density_ang3": -7.14, "gap's_further_change_eV": -0.02}, "bands": {"method": "Each method is a self-consistent run in VASP 6.6.1 (our patched build) on the structure above, with a Gaussian smearing of 0.08 eV and no spin–orbit coupling. Our own script unfolds its orbitals by projecting them on the host's Bloch states. A doped cell's band edge is where most of the weight of the host's edge state has gone, so the dopant's own states may lie in the gap beyond it. Where the dopant splits degenerate states, an edge or valley is the mean of those that fold onto one k-point of the cell. Changes are from the same cell with no dopant, and an edge's own shift is against the mean potential at the cores of the host's atoms beyond the dopant's neighbours. A share on an atom is that of the weight within all the atoms' spheres. Carriers count as free where over half of their orbital (or 35%, if that gives a whole number of them) lies on the host's few states nearest the edge, or nearly all on its nearest dozen, and the edge itself holds some. Two filled orbitals that share one such state evenly count as one. The plane waves reach 430 eV, with the PAW files Al_GW, C_GW, In_d_GW and P_GW. The undoped host's Fermi surface for that many carriers comes from fine k-meshes of its primitive cell, in the same method, at 0 K, and gives the rigid bands' values. The unfolded band's shift and slope at 4 pairs of k-points then give the values with the dopant, and those with the same carriers in a uniform background in its place. Those points lie away from the array's Bragg planes, on HSE06's surface for the nearest of 0.5, 1, 2 or 3 carriers in the cell. An ordered array also slows an orbital just by mixing in the host's states that it folds nearby, as a random alloy wouldn't. So the slope is divided by that which the same mixture of up to 14 of the nearest would have in the rigid bands. The Fermi level and the edges keep the array's repulsion between those states, except among nearly level ones, whose mean is taken. The optical mass is ne²/ε₀ωp², with ωp unscreened, so a measured plasma edge lies lower by about √ε∞. It has no enhancement by phonons. None of these functionals has the carriers' dynamical screening, which narrows a real doped crystal's gap, and only the hybrid has part of their exchange. The array folds host states near the valence edge onto each other, and the dopant's self-consistent potential mixes them. The scattering potential is the root-mean-square matrix element between those that first become nearly level, about 0.17 eV from the edge and 0.48 Å⁻¹ apart, times the cell's volume. Where a second band is nearly level at the same wavevector, the mean includes the element with it too, which may be zero by symmetry. In the Born approximation the rate of scattering between them goes as its square. It isn't a mobility, and says nothing of scattering between other states. It's left out where the dopant mixes them strongly with further levels.", "known_error": "The masses missed our check against measured plasma energies: for 10 pairs of host and dopant, HSE06's median error was 32%, and the meta-GGAs' 19 to 34%. In HSE06, Mo in In₂O₃ got no mass, and counts as a miss. P in Ge was within 1%, Sn in In₂O₃ about 10% too light, C in GaAs 45% too heavy, and Nb in SrTiO₃ 65% too light. Two labs' masses for Al in ZnO themselves differ by a factor of 1.8. The rise of the absorption edge, or of the Fermi level over the valence edge, missed our check: for 10 donors in oxides and GaN, HSE06's was always above the measured one, by a median of 0.24 eV, or 82%, and the meta-GGAs' by 0.23 to 0.29 eV. It had the right order in 39 of the 41 pairs of one lab's samples that differ by over 0.05 eV. The gap's narrowing by carriers missed our check: for Si in β-Ga₂O₃ and Zn in GaAs, HSE06 gave only about 12% of that inferred from measurements, and the meta-GGAs about 5%. In our tests on F in ZnO and Al in Si, a cutoff of 620 eV with finer grids moved the meta-GGAs' change of gap, Fermi level and mass by at most 1%. For Al in 54 atoms of Si, a finer k-mesh moved HSE06's by 3%, 1% and under 1%. The array's shape matters. For 147 dopants in two shapes of cell, scaled to one concentration, r²SCAN's change of gap differed by a median of 0.012 eV (28% of it), and for one in ten by over 0.04 eV, or more than its own size. Between two shapes of cell, for 120 donors and acceptors in r²SCAN, the dopant's effect on the Fermi level differed by a median of 0.006 eV (2% of its depth), and for one in ten by over 0.04 eV (9%). Its effect on the mass differed by under 4% of the mass for nine in ten.", "r²SCAN, a meta-GGA": {"k_mesh": "3×3×3, through Γ", "spin": "It was run without spin.", "outcome": "Each dopant gives 1 free hole to the host's valence band, or 3.4×10²⁰ cm⁻³.", "undoped_gap_eV": 1.92, "gap_change_eV": -0.008, "conduction_edge": {"shift_eV": 0.023, "weight_kept_percent": 99, "on_the_dopant_percent": 0.8}, "valence_edge": {"shift_eV": 0.032, "weight_kept_percent": 99, "on_the_dopant_percent": 1.6}, "next_valleys": [{"band": "conduction", "at": "0.21 of the way from Γ to Z", "from_the_edge_when_undoped_eV": 0.134, "change_eV": -0.018}, {"band": "conduction", "at": "R", "from_the_edge_when_undoped_eV": 0.267, "change_eV": -0.017}], "free_holes": {"with_the_dopant": {"fermi_level_below_the_valence_edge_eV": 0.147, "fermi_level_below_the_conduction_edge_eV": 2.058, "optical_mass_in_electron_masses": 0.595, "unscreened_plasma_energy_eV": 0.888}, "undoped_in_a_uniform_background": {"gap_change_eV": 0.014, "fermi_level_below_the_valence_edge_eV": 0.151, "optical_mass_in_electron_masses": 0.585, "unscreened_plasma_energy_eV": 0.896}, "undoped_with_rigid_bands": {"fermi_level_below_the_valence_edge_eV": 0.151, "optical_mass_in_electron_masses": 0.583, "optical_mass_by_axis": {"across c": 0.535, "along c": 0.712}, "unscreened_plasma_energy_eV": 0.897, "states_at_the_fermi_level_per_eV_cm3": 4.2e+21}, "rigid_bands'_change_with_spin_orbit_coupling": {"fermi_level's_depth_eV": 0.024, "optical_mass_percent": 3}}, "band_at_the_fermi_surface": {"slope_over_the_undoped_band's": 0.98, "at_each_pair_of_k_points": [0.96, 0.99, 0.98, 0.98], "with_only_the_seven_nearest_put_down_to_the_array": 0.98, "with_the_array's_own_slowing": 0.96, "weight_kept_percent": 97, "on_the_dopant_percent": 1.7, "mostly_in_its_shell": "p", "on_the_replaced_atom_when_undoped_percent": 1.2}, "scattering_potential_for_holes_eV_ang3": 50.0}, "TASK, a meta-GGA made for band gaps": {"k_mesh": "3×3×3, through Γ", "spin": "It was run without spin.", "outcome": "Each dopant gives 1 free hole to the host's valence band, or 3.4×10²⁰ cm⁻³.", "undoped_gap_eV": 2.321, "gap_change_eV": -0.002, "conduction_edge": {"shift_eV": 0.035, "weight_kept_percent": 99, "on_the_dopant_percent": 0.1}, "valence_edge": {"shift_eV": 0.037, "weight_kept_percent": 99, "on_the_dopant_percent": 1.7}, "next_valleys": [{"band": "conduction", "at": "0.21 of the way from Γ to Z", "from_the_edge_when_undoped_eV": 0.366, "change_eV": -0.026}, {"band": "conduction", "at": "R", "from_the_edge_when_undoped_eV": 0.37, "change_eV": -0.03}], "free_holes": {"with_the_dopant": {"fermi_level_below_the_valence_edge_eV": 0.15, "fermi_level_below_the_conduction_edge_eV": 2.47, "optical_mass_in_electron_masses": 0.586, "unscreened_plasma_energy_eV": 0.894}, "undoped_in_a_uniform_background": {"gap_change_eV": 0.01, "fermi_level_below_the_valence_edge_eV": 0.155, "optical_mass_in_electron_masses": 0.576, "unscreened_plasma_energy_eV": 0.902}, "undoped_with_rigid_bands": {"fermi_level_below_the_valence_edge_eV": 0.155, "optical_mass_in_electron_masses": 0.575, "optical_mass_by_axis": {"across c": 0.534, "along c": 0.677}, "unscreened_plasma_energy_eV": 0.903, "states_at_the_fermi_level_per_eV_cm3": 4.1e+21}}, "band_at_the_fermi_surface": {"slope_over_the_undoped_band's": 0.98, "at_each_pair_of_k_points": [0.96, 0.99, 0.98, 0.98], "with_only_the_seven_nearest_put_down_to_the_array": 0.98, "with_the_array's_own_slowing": 0.96, "weight_kept_percent": 97, "on_the_dopant_percent": 1.9, "mostly_in_its_shell": "p", "on_the_replaced_atom_when_undoped_percent": 1.2}, "scattering_potential_for_holes_eV_ang3": 59.0, "notes": ["This method puts another state lowest at the conduction edge's k-point than the others do, so its edge and its change of gap are that state's."]}, "LAK, a meta-GGA made for gaps and bonding": {"k_mesh": "3×3×3, through Γ", "spin": "It was run without spin.", "outcome": "Each dopant gives 1 free hole to the host's valence band, or 3.4×10²⁰ cm⁻³.", "undoped_gap_eV": 2.325, "gap_change_eV": -0.012, "conduction_edge": {"shift_eV": 0.025, "weight_kept_percent": 99, "on_the_dopant_percent": 0.7}, "valence_edge": {"shift_eV": 0.037, "weight_kept_percent": 98, "on_the_dopant_percent": 1.9}, "next_valleys": [{"band": "conduction", "at": "0.21 of the way from Γ to Z", "from_the_edge_when_undoped_eV": 0.137, "change_eV": -0.012}, {"band": "conduction", "at": "R", "from_the_edge_when_undoped_eV": 0.323, "change_eV": -0.02}], "free_holes": {"with_the_dopant": {"fermi_level_below_the_valence_edge_eV": 0.137, "fermi_level_below_the_conduction_edge_eV": 2.451, "optical_mass_in_electron_masses": 0.644, "unscreened_plasma_energy_eV": 0.854}, "undoped_in_a_uniform_background": {"gap_change_eV": 0.013, "fermi_level_below_the_valence_edge_eV": 0.141, "optical_mass_in_electron_masses": 0.631, "unscreened_plasma_energy_eV": 0.862}, "undoped_with_rigid_bands": {"fermi_level_below_the_valence_edge_eV": 0.142, "optical_mass_in_electron_masses": 0.63, "optical_mass_by_axis": {"across c": 0.585, "along c": 0.746}, "unscreened_plasma_energy_eV": 0.863, "states_at_the_fermi_level_per_eV_cm3": 4.5e+21}}, "band_at_the_fermi_surface": {"slope_over_the_undoped_band's": 0.98, "at_each_pair_of_k_points": [0.96, 0.98, 0.98, 0.98], "with_only_the_seven_nearest_put_down_to_the_array": 0.98, "with_the_array's_own_slowing": 0.95, "weight_kept_percent": 96, "on_the_dopant_percent": 2.0, "mostly_in_its_shell": "p", "on_the_replaced_atom_when_undoped_percent": 1.2}, "scattering_potential_for_holes_eV_ang3": 55.0}, "no_result": {"HSE06": "It wasn't run in this cell."}, "agreement": "The methods agree on the number of free carriers. At the undoped lattice the gap changes by no more than 0.01 eV in r²SCAN and TASK, and narrows in LAK. Against the rigid bands', the optical mass changes by no more than 8% in r²SCAN, TASK and LAK."}, "run_times": ["PBEsol relaxation of a doped cell in VASP, 6 runs (64 atoms): 310 to 999 s each on 8 vCPUs (AMD EPYC).", "r²SCAN relaxation of a doped cell in VASP, 3 runs (64 to 128 atoms): 1,880 to 4,450 s each on 32 vCPUs (AMD EPYC).", "r²SCAN bands of the doped cell in VASP (128 atoms): 5,009 s on 32 vCPUs (AMD EPYC).", "r²SCAN bands of the undoped cell in VASP (128 atoms): 4,119 s on 32 vCPUs (AMD EPYC).", "r²SCAN bands of the undoped cell with carriers in a uniform background in VASP (128 atoms): 3,550 s on 32 vCPUs (AMD EPYC).", "TASK bands of the doped cell in VASP (128 atoms): 5,168 s on 32 vCPUs (Intel Xeon).", "TASK bands of the undoped cell in VASP (128 atoms): 4,446 s on 32 vCPUs (Intel Xeon).", "TASK bands of the undoped cell with carriers in a uniform background in VASP (128 atoms): 3,692 s on 32 vCPUs (Intel Xeon).", "LAK bands of the doped cell in VASP (128 atoms): 8,632 s on 32 vCPUs (Intel Xeon).", "LAK bands of the undoped cell in VASP (128 atoms): 3,934 s on 32 vCPUs (Intel Xeon).", "LAK bands of the undoped cell with carriers in a uniform background in VASP (128 atoms): 3,811 s on 32 vCPUs (AMD EPYC).", "r²SCAN stress of the doped cell in VASP (128 atoms): 5,438 s on 32 vCPUs (AMD EPYC).", "r²SCAN stress of the undoped cell in VASP (128 atoms): 3,994 s on 32 vCPUs (AMD EPYC)."]}